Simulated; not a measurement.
{"formula": "C9H8MnO8", "space_group": "P-1", "property": "effective masses", "method": {"name": "r²SCAN+rVV10 without spin–orbit coupling or phonons, as the bare bands' conductivity masses, averaged over each edge's carriers at 300 K", "program": "The DFT code and BoltzTraP2 26.3.1", "known_error": "We have no test on magnets or on bands as narrow as its electrons' and holes', whose masses depend strongly on the functional, and whose real carriers often hop as small polarons."}, "notes": ["A carrier's mass is the harmonic mean over directions.", "The distance to the next band is the least at one k-point, among the states within 0.1 eV of the edge.", "The moments are held in their order, which a real crystal may have lost at 300 K. Another order, even of nearly the same energy, can halve or double a heavy mass.", "Values are capped at 50 mₑ. A heavier mass is only rough, and the interpolation's noise can make it far too light.", "Coordinates of k are in the reciprocal axes of the conventional cell.", "The remaining notes are on the crystal's structure and ground state.", "Without a U, the gap in r²SCAN+rVV10 of a compound with moments on an open d shell can be several times too narrow.", "r²SCAN+rVV10 can choose the wrong magnetic order, or give one to a crystal that really has none."], "caution": "Some of these results are doubtful; see the notes after them.", "structure": {"cell": {"a": 6.254, "b": 7.275, "c": 10.69, "alpha": 91.67, "beta": 99.17, "gamma": 100.49}, "sites": [["Mn", "2i", 0.2344, 0.377, 0.4189], ["H", "2i", 0.1861, 0.5522, 0.9008], ["H", "2i", 0.2577, 0.8928, 0.9556], ["H", "2i", 0.2553, 0.9584, 0.3203], ["H", "2i", 0.3288, 0.7382, 0.2031], ["H", "2i", 0.3488, 0.1201, 0.1419], ["H", "2i", 0.3366, 0.7137, 0.5768], ["H", "2i", 0.3995, 0.7508, 0.442], ["H", "2i", 0.5103, 0.969, 0.3186], ["C", "2i", 0.106, 0.3569, 0.6796], ["C", "2i", 0.1185, 0.9488, 0.7149], ["C", "2i", 0.1585, 0.2837, 0.8079], ["C", "2i", 0.1774, 0.0964, 0.8227], ["C", "2i", 0.2018, 0.408, 0.9139], ["C", "2i", 0.2442, 0.0379, 0.9435], ["C", "2i", 0.2706, 0.3498, 0.0342], ["C", "2i", 0.2928, 0.1638, 0.0484], ["C", "2i", 0.3242, 0.4831, 0.1464], ["O", "2i", 0.0193, 0.5, 0.6722], ["O", "2i", 0.0857, 0.1083, 0.3252], ["O", "2i", 0.1583, 0.2714, 0.5881], ["O", "2i", 0.2704, 0.8821, 0.679], ["O", "2i", 0.2987, 0.6537, 0.122], ["O", "2i", 0.3688, 0.8791, 0.3199], ["O", "2i", 0.3896, 0.4369, 0.2542], ["O", "2i", 0.4105, 0.6634, 0.5122]], "relaxed_in": "r²SCAN+rVV10", "starting_structure": "a measured one from the Crystallography Open Database"}, "values": {"electron_mass_mₑ": 18, "electron_masses_by_direction_mₑ": {"at 13° from [110]": 8.1, "at 22° from a": 42, "at 6° from the normal to the ab plane": "over 50"}, "electron_density_of_states_mass_mₑ": 11, "effective_density_of_conduction_states_at_300_K_per_cm3": 9.6e+20, "conduction_bottom_at": "zone-boundary point k = (0, 0.5, −0.5)", "distance_to_the_next_conduction_band_of_its_spin_eV": 0.0, "hole_mass_mₑ": 11, "hole_masses_by_direction_mₑ": {"along c": 4.1, "at 2° from the normal to the ac plane": "over 50", "at 9° from a": "over 50"}, "hole_density_of_states_mass_mₑ": 11, "effective_density_of_valence_states_at_300_K_per_cm3": 9.1e+20, "valence_top_at": "zone-boundary point k = (−0.5, 0.5, 0.5)", "distance_to_the_next_valence_band_of_its_spin_eV": 0.21}, "ground_state": {"method": "r²SCAN+rVV10", "program": "dft", "energy_above_hull_meV_per_atom": 119, "magnetic_order": "antiferromagnetic"}, "notes_on_the_results": {"notes": ["Electrons, whose edge lies at the zone-boundary point k = (0, 0.5, −0.5): 8.05 mₑ at 13° from [110], 41.6 at 22° from a and 67 at 6° from the normal to the ab plane, with a harmonic mean of 18.4. Their density-of-states mass, with all bands and valleys, is 11.4 mₑ. At the edge's own wavevector, the next band of its spin lies 0.05 eV higher. Among the states within 0.1 eV of the edge, that vertical distance falls to zero.", "Holes, whose edge lies at the zone-boundary point k = (−0.5, 0.5, 0.5): 4.10 mₑ along c, 61 at 2° from the normal to the ac plane and 320 at 9° from a, with a harmonic mean of 11.4. Their density-of-states mass, with all bands and valleys, is 11.0 mₑ. At the edge's own wavevector, the next band of its spin lies 0.32 eV lower. Among the states within 0.1 eV of the edge, that vertical distance falls to about 0.21 eV.", "The gap of these bands, 2.01 eV, is well under HSE06's, 3.55, so their edges may be other states than the real ones, or have other shapes."]}, "run_times": {"this_property": ["r²SCAN+rVV10 single point with band energies, 5 runs (52 atoms, 90 k-points, spin-polarised): from 1.8 min (bands at 62 k-points) to 4.1 min (bands at 320 k-points) on 16 vCPUs (AMD EPYC), summing to 16 min.", "BoltzTraP2, band interpolation and Boltzmann transport (52 atoms, 10 bands, 456 irreducible k-points): 6 s on 4 vCPUs (AMD EPYC).", "Together these used 4.3 vCPU-hours."]}}